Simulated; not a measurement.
{"formula": "Li2Pt(IO3)6", "space_group": "P3", "property": "point defect", "of": {"defect": "Mg on Li's site", "site": ["Li", "1a", 0, 0, 0]}, "method": {"name": "r²SCAN supercell at one k-point, searched from several starting structures in PBEsol, corrected for its size, and set against HSE06's band edges", "program": "VASP 6.6.1, with our DFT code for the band edges and the permittivity, and pydefect 0.10.1 for the correction"}, "notes": ["Charges from +1 to −1 were calculated, in a supercell of 81 atoms whose images lie 10.7 Å apart. There, at one mean-value k-point, away from Γ, VASP relaxed twelve defect structures with PBEsol, and then, with r²SCAN, the best at each charge that the defect held. A relaxation stops, often at its first step in the second functional, once it is predicted to gain under 4 meV more in the first or 8 meV in the second, and that gain is counted. One that runs out of steps may have up to 50 meV left. The size correction (after Kumagai and Oba) uses a static permittivity of 7.0 to 9.1 by axis. Of two sites it is on the one that is lowest at a charge of +1, by 0.11 eV in PBEsol. Its other charges were started only there, and on another site its levels may differ.", "The remaining notes are on the crystal's structure and ground state.", "In our tests on compounds of Rh, Ir, Pd, Pt or Au with oxygen or a halogen, the gap in r²SCAN was typically 30 to 50% narrower than HSE06's, which may itself be too wide."], "caution": "Some of these results are doubtful; see the notes after them.", "structure": {"cell": {"a": 9.285, "c": 5.289}, "sites": [["Li", "1a", 0, 0, 0], ["Li", "1b", "1/3", "2/3", 0.4549], ["Pt", "1c", "2/3", "1/3", 0.553], ["I", "3d", 0.0072, 0.3612, 0.9132], ["I", "3d", 0.3048, 0.3024, 0.4236], ["O", "3d", 0.057, 0.2149, 0.7768], ["O", "3d", 0.1135, 0.5337, 0.6994], ["O", "3d", 0.1717, 0.7229, 0.2343], ["O", "3d", 0.2189, 0.1233, 0.2195], ["O", "3d", 0.463, 0.2088, 0.7655], ["O", "3d", 0.5294, 0.3875, 0.3231]], "relaxed_in": "r²SCAN", "starting_structure": "a guess, made by putting other elements into another crystal's structure, and relaxing or resizing it with learned potentials"}, "values": {"host_band_gap_eV": 3.54, "stable_charges": [1, 0, -1], "transition_levels": [{"charges": "+1/0", "above_valence_band_eV": 2.31, "below_conduction_band_eV": 1.23, "kind": "electron localised at the defect"}, {"charges": "0/-1", "above_valence_band_eV": null, "below_conduction_band_eV": null}], "formation_energy_with_fermi_level_at_valence_band_top_eV": {"+1": -1.43, "0": 0.88, "-1": 3.74}, "formation_energy_with_fermi_level_in_mid_gap_eV": 0.33, "growth_for_these_energies": {"chemical_potentials_from_elements_at_0_K_eV": {"Mg": -7.12, "Li": -4.15}, "in_equilibrium_with": ["solid PtO₂ from the Materials Project", "solid LiIO₃ from the Materials Project", "solid Mg(IO₃)₂ from the Materials Project"]}, "unpaired_electrons": {"+1": 0, "0": 1, "-1": 0}, "capture_of_a_carrier": {"charge_before": 0, "captures": "hole", "zero_phonon_line_eV": 2.31, "relaxation_energy_eV": 1.04, "mean_phonon_energy_meV": 57, "huang_rhys_factor": 18.1, "classical_barrier_to_nonradiative_capture_eV": 0.39, "emission_peak_if_radiative_eV": 1.27, "emission_width_at_300_K_eV": 0.64}}, "ground_state": {"method": "r²SCAN", "program": "our DFT code", "energy_above_hull_meV_per_atom": 0, "magnetic_order": "none"}, "notes_on_the_results": {"notes": ["Aligned by the mean electrostatic potential, HSE06's valence-band top lies 0.78 eV below r²SCAN's, and its conduction-band bottom 0.40 eV above r²SCAN's, whose gap is 2.35 eV with the supercell's settings. These values leave out spin–orbit coupling, which narrows the ground state's gap by 0.04 eV. Unless it is said below, a deep level stays put while those edges move, so its depth changes by that edge's shift.", "At the level (+1/0) the electron is localised on a single Pt (one with 6 O neighbours). Its energy is taken from the orbital that it fills, in the distorted cell with that orbital empty, since r²SCAN would spread it out, and moves with the conduction-band bottom from r²SCAN to HSE06. The level (0/−1) isn't settled, since if the localised electron comes out too deep, it comes out too near the conduction band. The crossing (+1/−1) doesn't depend on that, and lies 2.59 eV above the valence-band top.", "At a charge of +1, it has 6 O at 2.07 Å, where Li had 6 O at 2.11 to 2.14 Å. At a charge of −1, it has 6 O at 2.04 to 2.08 Å, where Li had 6 O at 2.11 to 2.14 Å, and one O atom has moved 1.4 Å off its site. At a charge of 0 the defect has the localised electron. 54% of its orbital is on one Pt, with 24% in all on two O nearby. The Pt's 6 bonds to O, of 2.01 Å, lengthen by between 0.01 and 0.24 Å.", "By these energies the crystal can't form from I₂ and O₂ at 1000 K and 1 bar (−1.06 eV for I and −1.10 eV for O), so the growth that needs the least of those gases is taken, whether or not it is the best.", "At a charge of 0 the defect can capture a hole from the valence-band top, which frees 2.31 eV. The atoms then move, by 3.6 amu^½ Å in mass-weighted distance, and give 1.04 eV to phonons, so the emission peaks at 1.27 eV. Of that relaxation, 0.20 eV is the correction for the cell's size, mostly for the ions' polarisation beyond it. The motion and its forces are only those within the cell. By the forces that set off that motion, the phonons' mean energy is 57 meV, and so the Huang–Rhys factor is 18. That makes the band 0.57 eV wide at half its height in the cold, and 0.64 eV at 300 K. The two states' parabolas cross 0.39 eV up, which is the classical barrier to capture without light. Any error in HSE06's gap passes into these energies. Stiff modes rule the phonons' mean energy, so the Huang–Rhys factor is a lower bound. The hole is taken from its band's edge, though by this method it first traps itself in this crystal, by perhaps 0.27 eV, which would lower the zero-phonon line by as much. In our tests in GaN, this method's emission peaks were 0.15 to 0.9 eV too low.", "At a charge of −1 the extra electrons spread widely from each of the search's usual starting structures that settled in PBEsol, whose conduction band lies too low. So four distorted starting structures were relaxed again at a k-point where that band lies 0.10 eV higher. The lowest structure that kept those electrons localised was relaxed in r²SCAN at the usual k-point, and kept them there too.", "By this method an electron also traps itself in the perfect crystal, by 0.83 eV, so no more than the rest of its depth binds it to the defect.", "These numbers aren't settled, and are only for information. Counted from the valence-band top, the runs put the level (0/−1) at 2.86 eV.", "With the Fermi level less than 1.43 eV above the valence-band top its energy is below zero, so it would form until it had pushed the Fermi level back.", "The charge 0 is stable by only 0.28 eV, which is within this method's error, so it may not be stable at all. Only the nearest neighbours are listed, so longer bonds may be left out. In such a compound of Pt, HSE06's gap may be too wide as well as too narrow, and the levels' depths err with it. The edges' error also passes into the formation energies of charged states, and of those with a shallow or localised carrier."], "on_the_method": {"known_error": "Twenty donors' levels were 0.15 eV from measured ones on average, but the seven deeper than 0.1 eV were 0.4 off and the worst 1.4; formation energies were 0.5 eV off for Schottky and Frenkel pairs, nearly all in halides, and a like calculation of neutral oxygen vacancies was 0.8 eV off."}}, "run_times": {"this_property": ["Our DFT code, r²SCAN single point (27 atoms, 36 k-points): 47 s on 4 vCPUs (Intel Xeon).", "Our DFT code, HSE06 single point with band energies (27 atoms, 36 k-points, bands at 4 k-points): 3.2 min on 16 vCPUs (AMD EPYC).", "Our DFT code, r²SCAN single point with band energies (27 atoms, 48 k-points, bands at 4 k-points): 47 s on 4 vCPUs (Intel Xeon).", "Our DFT code, r²SCAN DFPT Γ-point phonons, permittivity and Born charges with their ground state (27 atoms, 36 k-points, further k-points of its own for the field's response): 3.4 min on 16 vCPUs (Intel Xeon).", "pydefect, finite-size charge corrections, 19 runs: 2 s each on 4 vCPUs (Intel Xeon), summing to 38 s.", "Its runs, timed or not, include those on the perfect crystal, and any on an element, but not those behind its hull of competing phases."]}}